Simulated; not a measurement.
{"formula": "NaNbO3", "space_group": "Pbcm", "property": "relaxed structure and ground state", "method": {"name": "revPBE", "program": "dft", "in_general": "The crystal is relaxed with density functional theory in a plane-wave PAW code, using revPBE, a GGA functional, with spin. DFT starts from a learned potential's guess (PET-MAD or PET-OMat) where that lies near the starting structure, and from the starting structure too where the guess goes far. A few collinear magnetic orders are tried wherever a moment survives, and the relaxation keeps the starting symmetry unless such an order lowers it. All this is at 0 K, for perfectly ordered crystals, without zero-point energy, spin–orbit coupling, a Hubbard U or long-range dispersion forces."}, "structure": {"cell": {"a": 5.638, "b": 5.723, "c": 15.674}, "sites": [["Na", "4c", 0.2601, 0.25, 0], ["Na", "4d", 0.2592, 0.2022, 0.25], ["Nb", "8e", 0.2432, 0.7171, 0.1251], ["O", "4c", 0.6948, 0.25, 0], ["O", "4d", 0.1965, 0.7717, 0.25], ["O", "8e", 0.0343, 0.0412, 0.111], ["O", "8e", 0.46, 0.0277, 0.6392]], "relaxed_in": "revPBE", "starting_structure": "a measured one from the Crystallography Open Database", "before_relaxation": {"space_group": "Pbcm", "cell": {"a": 5.501, "b": 5.562, "c": 15.537}, "sites": [["Na", "4c", 0.229, 0.25, 0], ["Na", "4d", 0.229, 0.217, 0.25], ["Nb", "8e", 0.2531, 0.7344, 0.1251], ["O", "4c", 0.678, 0.25, 0], ["O", "4d", 0.213, 0.778, 0.25], ["O", "8e", 0.035, 0.022, 0.113], ["O", "8e", 0.477, 0.051, 0.651]]}}, "values": {"volume_Å3_per_atom": 12.64, "density_g_per_cm3": 4.3, "formation_energy_eV_per_atom": -2.367, "band_gap_eV": 2.52, "least_direct_gap_eV": 2.52, "magnetic_order": "none"}, "measured": ["Measured at an unlisted temperature: a = 5.501 Å, b = 5.562 Å and c = 15.537 Å (Mishchuk et al., Inorganic Materials, 2004; COD 9014348). The relaxed volume is 6.4% larger. In the measured cell, the relaxed fractional coordinates put every atom within 0.25 Å of its measured place. One Nb atom's nearest neighbours in the measured crystal include O at 1.95 Å, and in the relaxed one those two lie 2.23 Å apart, while another O has come from 2.05 to 1.87 Å."], "notes_on_the_results": {"notes": ["Relaxed NaNbO₃: space group Pbcm, 40 atoms in the primitive cell, 12.64 Å³ per atom, 4.30 g/cm³", "Neighbours: Na1 has 12 O (3 at 2.45 to 2.47 and 9 at 2.77 to 3.19 Å) [distorted NaO₁₂ cuboctahedron]. Na2 has 9 O (8 at 2.49 to 2.69 and 1 at 3.09 Å) [3 more O at 3.28 to 3.35 Å]. Nb has 6 O at 1.87 to 2.23 Å [NbO₆ octahedron, uneven bonds, angles 82 to 99°]. O1 has 2 Nb at 2.00 Å (160° apart) and 3 Na (1 at 2.45 and 2 at 2.87 Å). O2 has 2 Nb at 2.00 Å (156° apart) and 3 Na (1 at 2.49, 1 at 2.60 and 1 at 3.09 Å). O3 has 2 Nb at 1.87 and 2.21 Å (152° apart) and 3 Na (1 at 2.47, 1 at 2.68 and 1 at 2.93 Å). O4 has 2 Nb at 1.87 and 2.23 Å (165° apart) and 4 Na (3 at 2.59 to 2.77 and 1 at 3.13 Å). The shortest Na–Nb distance is 3.32 Å, Nb–Nb 3.91 Å and Na–Na 3.93 Å.", "DFT ends in this structure both from the starting structure and from a learned potential's guess.", "Formation energy: −2.367 eV per atom, from bcc Na (space group Im-3m), bcc Nb (space group Im-3m) and O₂ molecules.", "Magnetism: no moments survive from a start with parallel spins.", "Band gap (revPBE): 2.52 eV, direct, at Γ."]}, "run_times": {"this_calculation": ["The learned potential PET-MAD, first guess at the structure, which DFT may not use (40 atoms): 10 s on 4 vCPUs (AMD EPYC).", "revPBE single point, 2 runs (40 atoms, 18 k-points, spin-polarised): 24 s each on 4 vCPUs (AMD EPYC).", "revPBE single point (40 atoms, 80 k-points): 9 s on 16 vCPUs (AMD EPYC).", "revPBE relaxation (40 atoms, 18 k-points, 8 steps): 10 s on 16 vCPUs (AMD EPYC).", "revPBE relaxation (40 atoms, 12 k-points, 8 steps): 28 s on 4 vCPUs (AMD EPYC).", "revPBE single point with band energies, 2 runs (40 atoms, 18 k-points): 19 s (bands at 48 k-points) and 21 s (bands at 30 k-points) on 16 vCPUs (Intel Xeon).", "Together these used 21 vCPU-minutes."]}}